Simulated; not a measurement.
{"property": "capture of carriers at a defect's level", "host": "germanium", "formula": "Ge", "space_group": "Fd-3m", "defect": "As on a site of Ge next to a vacancy of Ge", "symbol": "As_Ge–v_Ge", "level": "(-1/-2)", "series": ["Capture at the levels of As_Ge–v_Ge in germanium", "Capture at the (-1/-2) level of As_Ge in germanium, alone and with a neighbouring defect", "Capture at the (-1/-2) level of v_Ge in germanium, alone and with a neighbouring defect"], "method": "Every value is calculated by DFT, and not measured, in our plane-wave PAW DFT code. Each is under its method's name: the screened hybrid HSE06; DD-r²SCAN, which is r²SCAN with a share of 1/ε∞ = 0.065 of unscreened exact exchange; the middle-range hybrid HISS; or plain r²SCAN, whose gap is too narrow. The cell has 216 sites, on the measured lattice (at 298 K, doi:10.1107/S0021889875010965), with a shifted 2×2×2 k-mesh and smooth cutoffs centred on 360 eV (HSE06 and HISS) and 390 eV (DD-r²SCAN and r²SCAN). The defect's runs and the band edges take large frozen cores for Ge. Each charge's start came from a search of many sites, shapes and spins in r²SCAN and HSE06, on an earlier build. HSE06 relaxed those starts. To find two states that a downhill path joins, one charge's structure is then given the other charge and relaxed. Each method relaxed both states at those spins, and followed each along the line through the minima, with closed shells kept unpolarised. Lower electronic states were searched for at both minima's structures, and not at the other points. The points take a looser SCF tolerance than the default, which moved a test's energy by under 0.2 meV. Where the carrier leaves its orbital on the defect, the difference of the two curves is extended as a straight line. Levels have Kumagai and Oba's correction (Phys. Rev. B 89, 195205), and count from that method's own band edges. Cross-sections follow Alkauskas, Yan and Van de Walle (Phys. Rev. B 90, 075202), on each method's anharmonic curves. All take HSE06's electron–phonon coupling with the bands within 26 meV of the edge, uncorrected for the cell's charge, and a point charge's Sommerfeld factor at HSE06's harmonic mean mass. That analysis is by our own code. There is no spin–orbit coupling, dispersion term, vibrational entropy or narrowing of the gap by vibrations.", "lab_check": {"result": "This kind missed most of the marks that were set before it was compared with measurements. Only its levels passed. The figures are HSE06's, mostly for Si, Ge and GaN, and no gate oxide or silicon nitride was checked.", "levels": "Passed in HSE06 and DD-r²SCAN, and missed in the other two. 55 of 57 were found, and missed by 0.13 eV on average (10% of the gap), and by up to 0.67. DD-r²SCAN's missed by 0.13, HISS's by 0.18 and r²SCAN's by 0.28. Differences within a host missed by 0.14 eV, which is 90% of their mean size, though those over 0.2 eV had the right sign in 93% of pairs. The only three in oxides (Ga₂O₃ and ZnO) were all about 0.4 eV too shallow (34 to 71% of their depth). HSE06's gaps of GaN and AlN are 8% too narrow, and the other hybrids' 5 to 16% too wide. Oxides' gaps may be further off.", "relaxation_energies": "Missed. 20 were too large by 0.17 eV on average (53% of the measured mean), as an offset and not a factor, and the other hybrids' were larger still. In GaN about 0.07 eV of that comes from how the measured ones are defined. Changes within a host were good to 28%, and those over 0.1 eV had the right sign in 96% of pairs. Ten phonon energies were 37% too low, largely as they leave out the ions beyond the cell.", "light": "Missed. All 16 energies were too low, by 0.45 eV on average (17%; DD-r²SCAN's missed by 12% and HISS's by 11%) and by up to 1.3 in ZnO, though changes over 0.2 eV within a host all had the right sign. Ten widths in GaN were within 11% on average, but their order was unreliable.", "cross_sections": "Missed badly. 30 of 44 got a value. The 16 that release under three times their relaxation energy were off by a median factor of 10, and by up to 10⁵. The other 14 were off by a median factor of about 6,000, and by up to 10¹⁰ or more, nearly all too low, as were all 7 at attractive centres.", "barriers": "Missed. The cross-sections' own had a value for only 11, which missed by 0.02 eV on average, or as much as their size. Of the 16 classical barriers on the curves, 8 were under 0.1 eV, and the rest were 0.12 to 2.3 eV. So a high barrier or a small cross-section here doesn't show that the real capture is slow."}, "known_error": "A random sample, of 69 levels of 25 defects, was repeated in HSE06 in a cell about twice as large, at one k-point. In gaps over 2 eV the levels moved by 0.3% of the gap on average, the relaxation energies by 1.5% of their mean and the barriers by 5% of theirs. In narrower gaps those were 1.3%, 7% and 27%, the last mostly in a few cases. Cross-sections typically moved under twofold, but at worst by over 10⁵ (in Ge). By the later, fuller set of those repeats, about one in nine distances between the minima, and one in seven Huang–Rhys factors, moved by 10% or more. Searching 26 crossings in all coordinates changed their barriers by about 20% of their mean, and lowered 5 by over 0.1 eV. In a small cell, VASP's HSE06 repeated 172 sums of the two relaxation energies to 0.3% of their mean in the wider gaps, and to 0.5% in the narrower. In one more it ended in another electronic state, and was 55% higher. A barrier that rests on an extended curve is rough. Searching 61 defects again, with three times the random moves, found a lower state at 7 of their 183 stable charges (4%).", "definitions": "Q is the mass-weighted distance along the straight line from the higher charge's minimum (x = 0) to the lower's (x = 1). A charge's relaxation energy is its energy at the other's structure above its own minimum. Its phonon energy is from the cell's curvature along Q about that minimum, and its Huang–Rhys factor counts the phonons in its relaxation. A barrier on the curves is the least classical energy at which the two states meet, with the carrier at its band's edge. Tunnelling or a crossing off the line can make a real activation energy far lower, and a repulsive centre's field adds to it. Marcus's is (released − λ)²/4λ, for the mean relaxation energy λ, where the two are within twofold. A capture is inverted if it releases more than the final charge's relaxation energy. Light's energies are vertical ones, between the level and that band's edge. They're given where they lie in the gap and both charges keep the carrier on the defect, and don't show that it glows. A width is at half height, for a Gaussian. It takes one vibration along the line for all those in the cell, and so is narrower than they would give wherever soft and stiff ones both take part. A cross-section is for direct capture by many phonons alone, into one final structure, and is the coefficient over √(3kT/m), with the density-of-states mass. It leaves out capture through excited or hydrogen-like states, other vibrations, Auger capture and light, so a real one can be far larger. The carrier is taken to be in its band, though many oxides trap holes by themselves. A host's atom between the sites, with an empty site beside it, has sometimes just swung aside by about 1 Å, with its bonds whole. A small v is a vacancy.", "notes_with_values_in_HSE06_unless_they_name_another_method": ["Some of these results are doubtful; see the notes after them."], "band_gap_eV": {"HSE06": 0.79, "DD-r²SCAN": 0.7, "HISS": 1.06, "r²SCAN": 0.45}, "level_above_valence_band_eV": {"HSE06": 0.4, "DD-r²SCAN": 0.36, "HISS": 0.55}, "distance_between_the_minima_u½Å": {"HSE06": 2.64, "DD-r²SCAN": 1.5, "HISS": 2.94}, "longest_move_of_an_atom_Å": {"HSE06": 0.12, "DD-r²SCAN": 0.06, "HISS": 0.14}, "states": [{"charge": -1, "net_spin_μB": 0, "structure_in_HSE06": "One As lies on a 4-fold site of Ge, with 3 Ge at 2.47 to 2.48 Å. A 4-fold site of Ge is empty, 2.23 Å from the As.", "relaxation_energy_eV": {"HSE06": 0.05, "DD-r²SCAN": 0.03, "HISS": 0.09}, "phonon_energy_meV": {"HSE06": 9, "DD-r²SCAN": 10, "HISS": 10}, "Huang_Rhys_factor": {"HSE06": 5.7, "DD-r²SCAN": 2.6, "HISS": 8.9}}, {"charge": -2, "net_spin_μB": 1, "structure_in_HSE06": "One As lies on a 4-fold site of Ge, with 3 Ge at 2.48 Å. A 4-fold site of Ge is empty, 2.20 Å from the As.", "relaxation_energy_eV": {"HSE06": 0.08, "DD-r²SCAN": 0.03, "HISS": 0.12}, "phonon_energy_meV": {"HSE06": 8, "DD-r²SCAN": 11, "HISS": 11}, "Huang_Rhys_factor": {"HSE06": 9.6, "DD-r²SCAN": 3.1, "HISS": 11.0}}], "electron_capture": {"reaction": "As_Ge–v_Ge(-1) + e⁻ → As_Ge–v_Ge(-2)", "centre": "repulsive", "energy_released_eV": {"HSE06": 0.39, "DD-r²SCAN": 0.34, "HISS": 0.52}, "barrier_rests_on_an_extended_curve_in": "HSE06 and DD-r²SCAN", "barrier_on_the_curves_eV": {"HSE06": 0.21, "DD-r²SCAN": "0.3 to 0.6, by where the extension begins", "HISS": 0.31}, "Marcus's_barrier_eV": {"HSE06": 0.41, "DD-r²SCAN": 0.83, "HISS": 0.42}, "emitted_light_eV": {"HSE06": 0.31, "DD-r²SCAN": 0.31, "HISS": 0.4}, "its_width_at_0_K_eV": {"HSE06": 0.07, "DD-r²SCAN": 0.05, "HISS": 0.09}, "absorbed_light_that_frees_the_carrier_eV": {"HSE06": 0.44, "DD-r²SCAN": 0.37, "HISS": 0.61}, "doubts_on_the_cross_section": "In HSE06 the capture releases over three times its relaxation energy, where one vibration gives far too little, and other routes usually take over.", "direct_multiphonon_cross_section_at_300_K_cm²": {"HSE06": 1e-18, "HISS": 4e-20}, "its_range_among_the_hybrids_in_decades": 1.4, "in_HSE06": {"coupling_eV_per_u½Å": 0.0053, "coupling_taken_at": "As_Ge–v_Ge(-2)", "Sommerfeld_factor_at_300_K": 0.17, "coefficient_at_300_K_cm³_per_s": 2.6e-11, "cross_section_cm²": {"150 K": 3.5e-21, "450 K": 9.7e-18}, "its_activation_energy_near_300_K_eV": 0.17}}, "hole_capture": {"reaction": "As_Ge–v_Ge(-2) + h⁺ → As_Ge–v_Ge(-1)", "centre": "attractive", "energy_released_eV": {"HSE06": 0.4, "DD-r²SCAN": 0.36, "HISS": 0.55}, "barrier_on_the_curves_eV": {"HSE06": "not found, as the level stops moving", "DD-r²SCAN": "not found, as the level stops moving", "HISS": "not found, as the level stops moving"}, "Marcus's_barrier_eV": {"HSE06": 0.45, "DD-r²SCAN": 0.93, "HISS": 0.48}, "emitted_light_eV": {"HSE06": 0.35, "DD-r²SCAN": 0.34, "HISS": 0.46}, "its_width_at_0_K_eV": {"HSE06": 0.04, "DD-r²SCAN": 0.04, "HISS": 0.06}, "absorbed_light_that_frees_the_carrier_eV": {"HSE06": 0.48, "DD-r²SCAN": 0.4, "HISS": 0.66}, "no_cross_section": "The curves give none."}, "agreement_between_methods": {"the_level_lies": {"in the gap's upper half": "HSE06, DD-r²SCAN and HISS"}, "the_electron's_capture_is": {"inverted": "HSE06, DD-r²SCAN and HISS"}, "the_hole's_capture_is": {"inverted": "HSE06, DD-r²SCAN and HISS"}, "range_of_λ_among_the_hybrids_as_percent_of_its_mean": 112}, "atoms_in_HSE06": {"orbital_that_takes_the_carrier": "By Löwdin's projections at x = 0.5 and one k-point, which can make like atoms differ, it has 20% on Ge1 (mostly p), 6% on Ge2 (mostly p) and 5% on Ge7 (mostly p), and 25% on the half of the atoms that is furthest from the defect.", "bonds_and_near_distances_that_change_most_Å_from_-1_to_-2": ["Ge2–Ge1 3.004 → 3.124", "Ge2–Ge3 3.350 → 3.262", "Ge1–Ge3 3.345 → 3.262", "Ge8–Ge1 2.586 → 2.541", "Ge2–Ge7 2.586 → 2.541", "Ge8–Ge9 2.525 → 2.489", "Ge7–Ge10 2.525 → 2.489", "Ge9–Ge12 2.492 → 2.470", "Ge10–Ge11 2.492 → 2.470"], "shortest_distances_between_a_vacancy's_neighbours_Å": ["Ge–Ge 3.00 → 3.12 (4.00 in the perfect crystal)", "Ge–Ge 3.34 → 3.26 (4.00 in the perfect crystal)", "Ge–Ge 3.35 → 3.26 (4.00 in the perfect crystal)", "Ge–As 3.50 → 3.44 (4.00 in the perfect crystal)", "Ge–As 3.54 → 3.47 (4.00 in the perfect crystal)", "Ge–As 3.54 → 3.47 (4.00 in the perfect crystal)"], "columns": "atom | place at x = 0, in Å from the defect's middle | move to x = 1, in Å | moments at x = 0 and 1, in μB", "nearest_atoms": ["As1 | 0.64 -0.64 -0.65 | -0.02 0.01 0.02 | 0.00 0.01", "Ge1 | 0.40 1.99 1.72 | 0.04 -0.10 0.04 | 0.00 0.15", "Ge2 | -1.72 1.99 -0.40 | -0.04 -0.10 -0.04 | 0.00 0.15", "Ge3 | -1.82 -0.51 1.83 | 0.02 0.03 -0.03 | 0.00 0.03", "Ge4 | 2.17 0.57 -2.17 | -0.01 0.01 0.01 | 0.00 0.00", "Ge5 | -0.57 -2.19 -2.15 | -0.01 0.02 0.00 | 0.00 0.00", "Ge6 | 2.15 -2.19 0.57 | 0.00 0.02 0.01 | 0.00 0.00", "Ge7 | -3.29 0.66 -1.98 | -0.06 0.03 -0.06 | 0.00 0.06", "Ge8 | 1.98 0.66 3.29 | 0.06 0.03 0.06 | 0.00 0.06", "Ge9 | 3.49 2.03 4.78 | 0.04 0.00 0.04 | 0.00 0.03", "Ge10 | -4.78 2.03 -3.49 | -0.04 0.00 -0.04 | 0.00 0.03", "Ge11 | -6.24 0.65 -4.95 | -0.02 0.00 -0.02 | 0.00 0.01", "Ge12 | 4.95 0.65 6.24 | 0.02 0.00 0.02 | 0.00 0.01"]}, "curves_in_HSE06": {"columns": "x | Q in u½Å | the cell's energy in eV above its own minimum, of As_Ge–v_Ge(-1) | of As_Ge–v_Ge(-2). Brackets mark a point that the curve leaves out, as one charge's electrons are changing their state there or before it, and a dash one that wasn't obtained.", "points": ["-5.33 | -14.07 | 2.621 | –", "-4.03 | -10.63 | 1.414 | (2.021)", "-2.77 | -7.30 | 0.624 | (1.188)", "-1.58 | -4.18 | 0.187 | 0.561", "0.00 | 0.00 | 0.000 | 0.079", "0.25 | 0.66 | 0.004 | 0.043", "0.50 | 1.32 | 0.014 | 0.019", "0.75 | 1.98 | 0.030 | 0.005", "1.00 | 2.64 | 0.049 | 0.000", "2.38 | 6.27 | 0.205 | 0.082", "4.67 | 12.31 | (1.016) | 0.855", "5.49 | 14.49 | – | 1.407", "6.81 | 17.97 | – | 2.583"]}, "host_crystal": {"primitive_cell_Å": ["0.0000 2.8289 -2.8289", "-2.8285 -2.8288 0.0000", "0.0000 2.8289 2.8289"], "supercell_matrix": [[3, 6, 3], [3, 0, 3], [3, 0, -3]], "nearest_image_Å": 17, "means_over_directions_in_HSE06": {"optical_permittivity": 15.36, "static_permittivity": 15.4}, "masses_of_one_band_and_valley_in_HSE06": {"electron": {"density_of_states": 0.21, "harmonic_mean": 0.12}, "hole": {"density_of_states": 0.39, "harmonic_mean": 0.077}}}, "notes_on_the_results": {"notes_with_values_in_HSE06_unless_they_name_another_method": ["In the search for starts As_Ge–v_Ge(-1) had another spin within 0.1 eV, so its spin is undecided.", "In HSE06, DD-r²SCAN and HISS the level stops moving along the line before it reaches the valence band. An excited state, which an extended curve may follow, or other motions could still take it there, so this doesn't show that holes are captured slowly.", "In HSE06 and DD-r²SCAN part of the carrier's orbital lies far from the defect's middle, so its values may depend on the cell's size.", "In r²SCAN a carrier spread over the cell on relaxing, so there are no values."]}, "run_times": ["HSE06 relaxation and search for lower electronic states in our DFT code, 3 runs (215 atoms): 38 to 52 s each on one H100.", "HSE06 in our DFT code: both charges' relaxations, the points of both curves, and the searches for lower electronic states (215 atoms): 476 s on one H100.", "HSE06 relaxation of the perfect supercell, and band edges in the primitive cell, in our DFT code (216 atoms): 15 s on one H100.", "HSE06 electron–phonon couplings with the band edges in our DFT code (215 atoms): 274 s on one H100.", "DD-r²SCAN in our DFT code: both charges' relaxations, the points of both curves, and the searches for lower electronic states (215 atoms): 699 s on one H100.", "DD-r²SCAN relaxation of the perfect supercell, and band edges in the primitive cell, in our DFT code (216 atoms): 21 s on one H200.", "HISS in our DFT code: both charges' relaxations, the points of both curves, and the searches for lower electronic states (215 atoms): 430 s on one H100.", "HISS relaxation of the perfect supercell, and band edges in the primitive cell, in our DFT code (216 atoms): 36 s on one H200.", "r²SCAN in our DFT code: both charges' relaxations, the points of both curves, and the searches for lower electronic states (215 atoms): 5,976 s on 32 vCPUs (Intel Xeon).", "r²SCAN relaxation of the perfect supercell, and band edges in the primitive cell, in our DFT code (216 atoms): 46 s on 32 vCPUs (AMD EPYC)."]}